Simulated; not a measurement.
{"formula": "Sc2GeSe", "space_group": "R-3m", "property": "optical response and colour of a metal", "method": {"name": "r²SCAN", "program": "dft", "known_error": "In our tests on 21 metals, its reflectance near 633 nm missed the measured one by 4 percentage points in the median, but by 19 to 28 in copper, TiN and AuAl₂, and in an earlier test by 38 in VN."}, "notes": ["The spectrum is that of independent particles, without local fields or spin–orbit coupling. The free electrons' damping isn't calculated, but taken as 0.1 eV. The transitions between bands are smeared by 0.1 eV, and their lifetimes, which would smooth peaks and dips, are left out.", "A reflectance is a flat surface's at normal incidence, and the colour is that of its mirror reflection in daylight. They and ε are means over polarisations. The film is free-standing and has that mean ε, and the sunlight is AM1.5G. The sphere is far smaller than the wavelength, and a value for a range is a mean over photon energy.", "The lowest plasmon is taken as the first energy at which ε₁ rises through zero with an ε₂ under 2, or under 5 if that zero is sharp. The strongest peak of energy loss can lie far higher. Over 8 eV ε₁ often grazes zero, so the plasmon can be many eV wide, and another zero could have counted. Its energy hasn't been tested against measurement."], "values": {"unscreened_plasma_energy_of_free_electrons_eV": 2.45, "least_unscreened_plasma_energy_over_polarisations_eV": 2.26, "polarisation_of_plasmon_and_onset": "across c", "lowest_plasmon_eV": 17.37, "interband_onset_eV": null, "reflectance_percent": {"450 nm": 38, "550 nm": 40, "633 nm": 44, "650 nm": 45}, "permittivity_at_633_nm": {"ε1": 3.9, "ε2": 14}, "interband_ε2": {"0.5 eV": 11, "0.75 eV": 15, "1 eV": 13, "1.25 eV": 17, "1.5 eV": 17, "2 eV": 14, "3 eV": 10, "5 eV": 7.8}, "colour_CIELAB": {"L*": 70, "a*": 2, "b*": 3, "C*": 4}, "sunlight_absorbed_by_an_opaque_piece_percent": 56, "daylight_through_a_10_nm_film_percent": 35, "width_of_hyperbolic_range_eV": 0.0, "absorption_of_a_small_sphere_in_water_um2_per_um3": {"400 to 700 nm": 16, "700 to 1350 nm": 5.3}, "mean_interband_ε2_from_800_to_2500_nm": 15}, "structure": {"cell": {"a": 3.874, "c": 19.297}, "sites": [["Sc", "6c", 0, 0, 0.2547], ["Ge", "3a", 0, 0, 0], ["Se", "3b", 0, 0, 0.5]], "relaxed_in": "r²SCAN", "starting_structure": "a calculated one from the Alexandria database"}, "ground_state": {"method": "r²SCAN", "program": "dft", "energy_above_hull_meV_per_atom": 2, "magnetic_order": "none"}, "notes_on_the_results": {"notes": ["The free electrons' plasma energy is 2.45 eV (2.5 across c and 2.3 along c). The plasmon is given for light polarised across c, where the crystal conducts best. That polarisation's ε₁ first rises through zero at 0.43 eV, but with an ε₂ of 20 that is too damped to count as a plasmon. The lowest zero that is sharp, or has little loss, is the plasmon at 17.37 eV.", "Up to 8 eV, the mean ε₂ of the transitions between bands has a local peak of 18 at 1.6 eV. For light polarised across c, the ε₂ of the transitions between bands is already over 1 at 0.3 eV, the lowest energy that is looked at, so no onset is given. A clear window, in which it stays under 1 just above the plasmon, is looked for only where the plasmon lies under 5 eV.", "The absorption of a small sphere of it in water has no strong, clear peak between 0.5 and 5 eV, but rises to 45 μm² per μm³ by 5 eV. The sphere's plasmon needs ε₁ near −3.5 and a small ε₂.", "From 5.71 eV to 6.54 eV, ε₁ is negative for one polarisation and positive for another, and that is the widest of several such stretches. But to count as hyperbolic it has to be larger in size than ε₂ in both, and no such range is 0.05 eV wide. Within that stretch it comes nearest at 6.08 eV, where ε is −2.2 + 7.2i across c and 1.2 + 6.5i along c."]}, "run_times": {"this_property": ["r²SCAN single point with independent-particle optics (4 atoms, 864 k-points, 35 empty bands): 17 min on 4 vCPUs (AMD EPYC)."]}}